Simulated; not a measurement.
{"fragment": "Rh(PF3)", "formula": "RhPF3", "face": "Rh(111)", "about": "Part of a network of reactions for the thermal atomic layer deposition of Rh on itself. The slab was cut from the crystal at rev-vdW-DF2's lattice (a = 3.811 Å), and is 6.6 Å thick, with its lowest 50% of atoms held. In rev-vdW-DF2's tests of this slab with Cl, CO and an adatom, a finer k-mesh than the energies' moved an energy of adsorption by up to 0.01 eV (0.6%), a wider cell (where the site was the same) by 0.04 eV (2.1%), and more held layers by 0.06 eV (3.0%), where the percentages are of those energies' mean size. The clean slab has no moment in rev-vdW-DF2, but r²SCAN+rVV10 has a magnetic state that is 3 meV an atom lower, which isn't used.", "method": "Plane-wave PAW DFT. rev-vdW-DF2 made the structures and vibrations, from starts that learned potentials proposed, and r²SCAN+rVV10, optB88-vdW and RPBE are single points on those structures. optB88-vdW is close kin to rev-vdW-DF2, so their agreement shows little, and RPBE has no dispersion, so it binds large fragments too weakly. A star marks what is adsorbed. Each fragment is alone in its cell on a clean face, where a film that grows is crowded and rough. Energies are electronic, with no zero-point energy unless they say so. The slab is Rh64, with its lowest 32 atoms held, in a cell of 1.01 nm² by 25 Å, with a dipole correction. Its k-mesh is 2×2 shifted for structures and 3×3 shifted for energies, which are extrapolated from a Gaussian smearing of 0.2 eV. Each energy had a search for lower electronic states. rev-vdW-DF2's also tested for a magnet, and the other methods have spin only where it found one. Free molecules and solids were relaxed in rev-vdW-DF2 too, in cells and meshes of their own, and each method has one cutoff for them and the slab. Atoms count as bonded within 1.22 times the sum of their covalent radii plus 0.1 Å, and hollows of different stacking aren't told apart. Wavenumbers are with the slab held still, so by the reduced mass the stretch of a bond to one of its atoms is too low, by up to about half where that atom is much the lighter.", "search": "The learned potential PET-MAD relaxed 112 starts, which were made by docking it at random sites. It then tried 96 changes to the lowest. Another learned potential relaxed 144 more starts. DFT relaxed 6 of the proposed structures.", "known_errors": ["Against 9 binding energies of H, O and small molecules on Ru, Rh and Ir, derived from measurements, the mean absolute error was 0.33 eV (29% of the mean size) in rev-vdW-DF2, 0.49 (43%) in r²SCAN+rVV10, 0.33 (29%) in optB88-vdW and 0.29 (25%) in RPBE. In rev-vdW-DF2, all of them were too strong. RPBE's error is mostly that of NH₃ and two alkanes, which it binds too weakly or not at all. In rev-vdW-DF2, 7 differences between them of over 0.2 eV (0.61 on average) were 25% off, and 100% had the right sign. So rev-vdW-DF2 missed our pass mark (0.2 eV and 25%, with differences under 50% off and 85% right in sign). Trends between faces are barely tested. No measured case had a halogen, a precursor or a large ligand, or was on Mo or a compound.", "In all 26 whole reactions that were checked against tabulated enthalpies (of metal halides, carbonyls and RuO₄), all four methods put the way from the gaseous precursor to the film too far uphill, by a mean 1.6 to 1.9 eV a molecule (47% to 57% of the mean size). Their spread doesn't show this error, and how it's shared among the steps is unknown.", "A random 75 early fragments were searched again, about three times as hard and from another seed. In rev-vdW-DF2 that found a state over 0.1 eV lower (3% of a mean formation energy) in 6 of them, by at most 0.8 eV. The larger ones among them had had about 50 to 65 starts on PET-MAD, where later ones have 112."], "first_starts_that_became_something_else_on_PET-MAD": {"Rh(PF2)F*": 11, "Rh(PF2)* + F*": 7, "Rh* + PF3*": 1}, "formation_energy_eV": {"reaction": "Rh(solid) + 3 HF(g) + PH3(g) → Rh(PF3)* + 3 H2(g)", "rev-vdW-DF2": -1.58, "r²SCAN+rVV10": -1.91, "optB88-vdW": -1.81, "RPBE": -0.93, "range": "0.98 eV, 63% of their mean size (0.33 eV without RPBE)", "signs": "agree"}, "in_rev-vdW-DF2": {"bonded": "Rh to 3 Rh", "bonds_to_the_slab_Å": {"Rh1–Rh(s)": [2.51, 2.54, 2.59]}, "own_bonds_Å": {"Rh1–P3": 2.15, "F2–P3": 1.58, "P3–F4": 1.58, "P3–F5": 1.59}, "bader_charge_e": -0.02, "bader_charges_e": {"Rh1": -0.04, "F2": -0.79, "P3": 2.41, "F4": -0.79, "F5": -0.81}, "work_function_eV": {"clean": 5.43, "with_it": 5.48}, "d_band_centre_of_the_bonded_atoms_when_clean_eV": -1.77, "largest_move_of_a_slab_atom_Å": 0.07, "wavenumbers_cm-1": "15 25 40 74 80 138 184 194 261 341 343 491 784 814 819", "poses_and_their_eV_above_it_on_the_structures_mesh": [["Rh to 3 Rh", 0.0], ["Rh to 3 Rh; P to 1 Rh", 0.03]], "structure_Å": "Rh1 0.00 0.00 2.00; F2 1.08 1.22 4.81; P3 1.50 0.66 3.38; F4 2.60 -0.37 3.87; F5 2.50 1.83 2.99; Rh(s) -1.46 -0.79 0.00; Rh(s) 1.34 -0.79 0.03; Rh(s) -0.06 1.62 0.04"}, "doubts": ["Some of these results are doubtful; see the notes after them."], "notes_on_the_results": {"doubts": ["In DFT 1 of its 6 starts didn't stay whole, and the lowest of those became Rh* + PF3*, so this minimum may be a high and short-lived one, whose energy is no guide to how strongly the face binds it."]}, "run_times": ["a search for a fragment's poses with the learned potential PET-MAD (69 atoms): 577 s on 16 vCPUs (AMD EPYC).", "relaxations with a learned potential, and not DFT (69 atoms): 17 s on one shared H100.", "rev-vdW-DF2 relaxation of a slab, 7 runs (64 to 69 atoms): 27 to 740 s each on 16 vCPUs (AMD EPYC, Intel Xeon).", "rev-vdW-DF2 single point on a slab, with a search for lower electronic states, 3 runs (64 to 69 atoms): 18 to 431 s each on 16 vCPUs (AMD EPYC).", "r²SCAN+rVV10 single point on a slab, with a search for lower electronic states, 2 runs (64 to 69 atoms): 101 to 230 s each on 16 vCPUs (AMD EPYC).", "optB88-vdW single point on a slab, with a search for lower electronic states, 2 runs (64 to 69 atoms): 40 to 71 s each on 16 vCPUs (AMD EPYC).", "RPBE single point on a slab, with a search for lower electronic states, 2 runs (64 to 69 atoms): 29 to 52 s each on 16 vCPUs (AMD EPYC).", "rev-vdW-DF2 force constants of an adsorbate by finite differences in the DFT code (69 atoms): 533 s on 16 vCPUs (AMD EPYC)."]}